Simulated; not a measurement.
{"material": "amorphous La₆₆Si₁₅Hf₁₃Ba₆ oxide", "family": "amorphous high-κ oxides", "design": {"base": "La", "second": "Si", "second_percent": 15, "third": "Ba", "third_percent": 6, "fourth": "Hf", "fourth_percent": 13, "nitrogen": 0}, "nominal_atomic_percent": {"Ba": 2.3, "Hf": 4.98, "La": 25.29, "O": 61.69, "Si": 5.75}, "method": "One cell of this glass, which learned potentials quenched from the melt and DFT then relaxed. One cell's values scatter about the glass's. Springs kept the hot anions from pairing. So fast a quench leaves more disorder than a real glass has, and the composition may really crystallise or unmix. VASP then calculated the cells in r²SCAN+rVV10 at one k-point, without spin. A cell counts as relaxed if no force is over 0.15 eV/Å. A learned potential proposes how the ions follow a strain or a field, and directions in which it slides are pinned. That can leave one cell's modulus a fifth too high. The moduli are Voigt's averages, an upper bound. Neighbours are counted within 1.32 times the cation's usual distance to its three nearest anions, and their means are over the cations. The mean bond length averages each kind of bond's median. The formation energy is from the elements' crystals and molecules, whose runs had their own cutoff and k-meshes, with no correction. The electrons' responses are plain r²SCAN's. The spectrum is of independent electrons on a finer mesh, with the empty bands raised by HSE06's shift. Tauc's line is fitted where α is 30,000 to 200,000 per cm, and no gap is given where it ends well below the cells' lowest transitions. The index is at 633 nm, from ε∞ in a finite field, with that spectrum's dispersion.", "check_against_measurements": {"summary": "Against measurements on dense films and bulk glasses of oxides and oxynitrides, this method's mean error, and its root-mean-square error in a change, were: density 1% low and 5% (45 cases); Young's modulus 18% low and 21% (29 cases); index 1% high and 3% (34 cases); dielectric constant κ 3% low and 37% (76 cases); Tauc gap 13% low and 23% (31 cases, and 1 with no value). Over amorphous materials of all sorts, they were 1% high and 2% for 50 bond lengths, and 1% high and 13% for 53 coordination numbers. No formation energy or thermal conductivity was compared.", "properties": {"density": {"bar": "met", "least_change_taken_as_resolved": "12%"}, "Young's modulus": {"bar": "missed, with an error in a change of 21% (23% among films), against a bar of 11% and 64% for predicting no change", "least_change_taken_as_resolved": "26%"}, "refractive index": {"bar": "missed, with an error in a change of 4.1% among films, against a bar of 3.5% and 19% for predicting no change", "least_change_taken_as_resolved": "7%"}, "dielectric constant κ": {"bar": "missed, with an error in a change of 37% (45% among films), against a bar of 15% and 90% for predicting no change", "least_change_taken_as_resolved": "57%"}, "Tauc gap": {"bar": "missed, with an error in a change of 23%, against a bar of 9% and 39% for predicting no change", "least_change_taken_as_resolved": "26%"}, "mean bond length": {"bar": "missed, with an error in a change of 2.7% among films, against a bar of 2% and 22% for predicting no change", "least_change_taken_as_resolved": "4%"}, "mean coordination number": {"bar": "missed, with an error in a change of 13% (15% among films), against a bar of 10% and 69% for predicting no change", "least_change_taken_as_resolved": "17%"}}}, "known_limit": "In the comparison with measurements, five of nine films with much La or Zr had a calculated κ of 1.6 to 1.8 times the measured one, though two of LaLuO₃ had a third too little. So a rise in κ that comes from adding either may not be real.", "atoms_in_the_cell": {"Ba": 2, "Hf": 5, "La": 26, "O": 63, "Si": 6}, "density_g_per_cm3": 6.361, "youngs_modulus_gpa": 85.241, "mean_coordination": 6.59, "mean_bond_length_angstrom": 2.405, "formation_energy_ev_per_atom": -3.644, "static_dielectric_constant": 23.293, "refractive_index": 2.012, "tauc_gap_ev": 5.321, "bulk_modulus_gpa": 85.073, "shear_modulus_gpa": 31.973, "electronic_dielectric_constant": 3.94, "hse06_gap_between_levels_at_gamma_ev": 5.013, "failures": [], "structure_from_the_learned_potential": {"cubic_cell_side_angstrom": 11.617, "positions_angstrom": {"Ba": [[6.856, 10.56, 5.275], [7.485, 6.194, 9.654]], "Hf": [[10.533, 4.21, 7.591], [2.113, 6.363, 3.292], [2.347, 9.585, 4.968], [0.882, 0.533, 6.097], [0.436, 0.648, 2.998]], "La": [[0.307, 1.028, 9.415], [1.975, 3.681, 5.317], [2.245, 3.908, 8.967], [6.275, 3.383, 5.098], [10.106, 3.989, 3.678], [0.308, 7.049, 6.44], [9.969, 11.096, 0.083], [3.909, 0.713, 3.295], [10.558, 8.946, 3.501], [8.007, 6.804, 5.624], [4.88, 8.284, 2.99], [4.385, 0.814, 7.503], [7.502, 1.442, 2.295], [3.869, 6.384, 11.615], [4.443, 7.195, 6.449], [2.097, 9.533, 8.877], [1.689, 9.477, 0.891], [3.522, 0.771, 11.223], [7.318, 5.762, 2.07], [5.929, 3.081, 11.349], [0.289, 6.63, 10.256], [9.856, 9.778, 7.857], [7.738, 1.31, 8.869], [1.24, 3.316, 0.929], [5.999, 9.903, 11.471], [9.589, 3.293, 11.41]], "O": [[6.162, 10.857, 7.832], [3.866, 3.66, 7.027], [5.289, 1.128, 1.371], [9.341, 5.748, 7.669], [0.535, 10.666, 4.593], [11.152, 5.083, 0.715], [2.683, 5.987, 5.164], [11.095, 2.259, 2.459], [7.788, 3.424, 9.931], [5.875, 6.834, 4.59], [8.012, 4.857, 4.475], [9.892, 6.323, 2.8], [4.34, 9.096, 5.152], [0.605, 10.541, 10.636], [6.009, 5.284, 7.155], [2.12, 7.882, 10.561], [6.84, 8.407, 7.017], [4.691, 8.685, 8.542], [6.153, 2.697, 7.509], [5.972, 3.731, 2.56], [11.025, 3.465, 9.38], [1.737, 1.5, 4.381], [11.209, 7.738, 0.963], [5.436, 1.108, 5.039], [9.555, 11.495, 9.398], [2.193, 8.404, 6.675], [2.794, 0.171, 8.97], [7.945, 8.414, 3.327], [1.961, 0.925, 1.719], [1.985, 5.127, 10.888], [2.743, 7.539, 1.769], [3.851, 3.256, 3.836], [2.734, 11.256, 6.075], [5.587, 7.927, 0.81], [11.303, 4.585, 5.717], [3.002, 10.083, 3.096], [11.401, 10.622, 1.992], [3.717, 3.558, 1.094], [8.315, 2.015, 4.659], [1.079, 7.954, 4.095], [1.198, 2.226, 7.195], [3.695, 10.157, 11.47], [4.057, 5.631, 2.606], [7.181, 9.061, 9.537], [8.717, 10.919, 3.064], [4.773, 4.334, 9.384], [10.781, 1.305, 5.139], [8.497, 3.631, 1.846], [8.124, 1.207, 0.151], [1.979, 2.339, 10.546], [6.085, 5.321, 0.134], [9.384, 2.566, 7.048], [11.03, 1.537, 11.482], [0.694, 5.418, 8.088], [8.187, 9.579, 0.862], [9.973, 8.335, 5.729], [11.503, 8.226, 8.485], [6.228, 10.284, 2.509], [5.452, 1.235, 9.835], [8.793, 0.093, 6.549], [8.96, 6.304, 0.289], [0.178, 11.002, 7.563], [1.146, 4.692, 3.102]], "Si": [[10.307, 6.401, 1.221], [5.256, 4.027, 7.866], [9.312, 1.452, 5.829], [7.783, 9.75, 2.412], [4.365, 4.03, 2.509], [6.189, 9.266, 8.263]]}}, "structure_relaxed_by_dft": {"cubic_cell_side_angstrom": 11.584, "positions_angstrom": {"Ba": [[6.815, 10.536, 5.257], [7.43, 6.22, 9.673]], "Hf": [[10.468, 4.231, 7.582], [2.088, 6.335, 3.255], [2.346, 9.529, 4.943], [0.913, 0.52, 6.067], [0.438, 0.628, 2.982]], "La": [[0.312, 1.022, 9.378], [1.977, 3.691, 5.312], [2.252, 3.911, 8.943], [6.24, 3.395, 5.081], [10.089, 3.953, 3.66], [0.294, 7.036, 6.424], [9.948, 11.073, 0.079], [3.89, 0.707, 3.296], [10.493, 8.904, 3.488], [7.99, 6.744, 5.669], [4.891, 8.233, 2.966], [4.334, 0.859, 7.483], [7.47, 1.418, 2.293], [3.863, 6.379, 11.546], [4.428, 7.109, 6.423], [2.104, 9.488, 8.867], [1.674, 9.428, 0.903], [3.499, 0.739, 11.195], [7.298, 5.754, 2.088], [5.911, 3.074, 11.324], [0.244, 6.591, 10.22], [9.799, 9.753, 7.831], [7.706, 1.306, 8.846], [1.239, 3.289, 0.915], [5.989, 9.899, 11.413], [9.548, 3.278, 11.376]], "O": [[6.033, 10.813, 7.773], [3.89, 3.862, 6.962], [5.282, 1.113, 1.365], [9.322, 5.796, 7.696], [0.542, 10.634, 4.571], [11.112, 5.037, 0.769], [2.655, 6.0, 5.126], [11.03, 2.213, 2.445], [7.757, 3.429, 9.88], [5.842, 6.722, 4.587], [8.01, 4.821, 4.474], [9.857, 6.321, 2.816], [4.322, 8.999, 5.123], [0.609, 10.519, 10.609], [6.108, 5.347, 7.223], [2.092, 7.823, 10.515], [6.855, 8.413, 6.972], [4.739, 8.537, 8.569], [6.098, 2.723, 7.498], [5.958, 3.707, 2.572], [11.01, 3.47, 9.351], [1.729, 1.511, 4.352], [11.204, 7.713, 0.991], [5.436, 1.129, 5.002], [9.543, 11.492, 9.367], [2.18, 8.382, 6.668], [2.794, 0.145, 8.942], [7.856, 8.356, 3.295], [1.954, 0.895, 1.698], [1.957, 5.103, 10.871], [2.752, 7.517, 1.752], [3.838, 3.257, 3.85], [2.772, 11.219, 6.007], [5.6, 7.903, 0.768], [11.241, 4.579, 5.714], [3.011, 10.042, 3.079], [11.355, 10.571, 1.985], [3.698, 3.521, 1.102], [8.292, 2.005, 4.628], [1.058, 7.938, 4.059], [1.352, 2.175, 7.185], [3.678, 10.089, 11.399], [4.044, 5.622, 2.585], [7.232, 9.138, 9.471], [8.688, 10.865, 3.079], [4.752, 4.377, 9.378], [10.766, 1.324, 5.17], [8.457, 3.622, 1.831], [8.092, 1.193, 0.125], [2.001, 2.326, 10.498], [6.077, 5.296, 0.163], [9.327, 2.592, 7.03], [11.011, 1.543, 11.45], [0.709, 5.399, 8.053], [8.175, 9.555, 0.851], [9.934, 8.324, 5.712], [11.412, 8.19, 8.489], [6.194, 10.273, 2.482], [5.432, 1.222, 9.816], [8.73, 0.11, 6.548], [8.964, 6.296, 0.272], [0.182, 10.966, 7.525], [1.141, 4.647, 3.101]], "Si": [[10.288, 6.381, 1.24], [5.275, 4.097, 7.86], [9.275, 1.461, 5.821], [7.742, 9.713, 2.397], [4.35, 4.017, 2.508], [6.176, 9.234, 8.227]]}}, "run_times": ["melt and quench on the learned potential PET-MAD-S 1.6 (with VASP's single points, to correct its pressure), 6 runs (96 to 104 atoms): 8,862 to 11,194 s each on 4 vCPUs (AMD EPYC).", "r²SCAN+rVV10 relaxation in VASP, 6 runs (96 to 104 atoms): 633 to 12,178 s each on 16 vCPUs (AMD EPYC, Intel Xeon).", "r²SCAN response to a field in VASP, 4 runs (102 to 104 atoms): 2,116 to 5,273 s each on 16 vCPUs (AMD EPYC, Intel Xeon).", "r²SCAN+rVV10 force constants in VASP, 4 runs (102 to 104 atoms): 1,206 to 1,996 s each on 16 vCPUs (AMD EPYC).", "r²SCAN+rVV10 elastic constants in VASP, 6 runs (96 to 104 atoms): 1,924 to 6,174 s each on 16 vCPUs (AMD EPYC, Intel Xeon).", "HSE06 levels in VASP, 4 runs (102 to 104 atoms): 374 to 715 s each on 16 vCPUs (AMD EPYC, Intel Xeon).", "r²SCAN optical spectrum in VASP, 4 runs (102 to 104 atoms): 1,755 to 2,282 s each on 16 vCPUs (AMD EPYC)."]}